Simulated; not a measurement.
{"formula": "KLi2AsSe4", "space_group": "I-42m", "property": "point defect", "of": {"defect": "interstitial Se"}, "method": {"name": "r²SCAN+rVV10 supercell at one k-point, searched from several starting structures in PBEsol, corrected for its size, and set against HSE06's band edges", "program": "VASP 6.6.1, with our DFT code for the band edges and the permittivity, and pydefect 0.10.1 for the correction"}, "notes": ["Charges from +2 to −2 were calculated, in a supercell of 48 atoms whose images lie 10.9 Å apart. There, at one mean-value k-point, away from Γ, VASP relaxed 16 defect structures with PBEsol, and then, with r²SCAN+rVV10, the best at each charge that the defect held. A relaxation stops, often at its first step in the second functional, once it is predicted to gain under 4 meV more in the first or 8 meV in the second, and that gain is counted. One that runs out of steps may have up to 50 meV left. The size correction (after Kumagai and Oba) uses a static permittivity of 7.4 to 8.5 by axis.", "Each charge's spin was chosen at a k-point that splits degenerate levels, and in PBEsol unless another came close there, so a higher one may be the true one. Only its likeliest places were calculated, so a lower one may have been missed. Only the nearest neighbours are listed, so longer bonds may be left out.", "The remaining notes are on the crystal's structure and ground state.", "The gap in r²SCAN+rVV10 is typically 20 to 30% too narrow, by our tests."], "caution": "Some of these results are doubtful; see the notes after them.", "values": {"stable_charges": null, "transition_levels": null, "formation_energy_with_fermi_level_at_valence_band_top_eV": null, "formation_energy_with_fermi_level_in_mid_gap_eV": null}, "structure": {"cell": {"a": 6.912, "c": 8.443}, "sites": [["K", "2a", 0, 0, 0], ["Li", "4d", 0, 0.5, 0.25], ["As", "2b", 0, 0, 0.5], ["Se", "8i", 0.1954, 0.1954, 0.343]], "relaxed_in": "r²SCAN+rVV10", "starting_structure": "a calculated one from the Alexandria database"}, "ground_state": {"method": "r²SCAN+rVV10", "program": "our DFT code", "energy_above_hull_meV_per_atom": 0, "magnetic_order": "none"}, "notes_on_the_results": {"notes": ["The band edges are HSE06's, by our DFT code, 1.8 eV apart. Aligned by the mean electrostatic potential, HSE06's valence-band top lies 0.33 eV below r²SCAN+rVV10's, and its conduction-band bottom 0.31 eV above r²SCAN+rVV10's, whose gap is 1.16 eV with the supercell's settings. Unless it is said below, a deep level stays put while those edges move, so its depth changes by that edge's shift.", "The defect's levels aren't settled, since at a charge of +2 the whole cell rearranged. Started from the same rearrangement, the perfect supercell gains nothing that matters in PBEsol, so the rearrangement is the defect's own, and reaches too far for this cell.", "The study goes on without counting those runs of the defect, so none of the numbers below is settled. As the Fermi level rises through the gap, the defect's charge goes from +2 to +1, then 0. (+2/+1) lies 0.09 eV above the valence-band top and 1.70 eV below the conduction-band bottom. (+1/0) lies 0.76 eV above the valence-band top and 1.03 eV below the conduction-band bottom.", "At a charge of 0, it has 2 Li at 2.48 Å, 2 Se at 2.53 to 2.66 Å and 1 K at 2.97 Å. At a charge of +1, with one unpaired electron and 48% of the atoms' spin on one Se, it has 1 Se at 2.33 Å and 2 Li at 2.56 to 2.77 Å, and one Li atom has moved 1.3 Å away from it. At a charge of +2, it has 2 Se at 2.41 to 2.45 Å and 1 Li at 2.62 Å, and one K atom has moved 0.8 Å away from it.", "Formation energy, not settled: 1.27 eV with the Fermi level in mid-gap (0.42 eV at the valence-band top and 1.27 eV at the conduction-band bottom), under the conditions of growth that favour the defect most, with a chemical potential, counted from the element at 0 K, of 0.00 eV for Se, in equilibrium with elemental Se. Under the conditions that favour it least, it costs 0.09 eV more.", "At a charge of +1 the defect can capture an electron from the conduction-band bottom, which frees 1.03 eV. Its luminescence isn't settled, since its levels aren't, so these numbers are only for information. The atoms then move, by 13.2 amu^½ Å in mass-weighted distance, and give 0.37 eV to phonons, so the emission peaks at 0.67 eV. Of that relaxation, 0.12 eV is the correction for the cell's size, mostly for the ions' polarisation beyond it. The motion and its forces are only those within the cell. By the forces that set off that motion, the phonons' mean energy is 24 meV, and so the Huang–Rhys factor is 15. That makes the band 0.22 eV wide at half its height in the cold, and 0.34 eV at 300 K. The two states' parabolas cross 0.30 eV up, which is the classical barrier to capture without light. Any error in HSE06's gap passes into these energies.", "At a charge of +2 at least one starting structure didn't settle, or rearranged the whole cell, and is left out. That near the valence-band top, and at so high a charge, (+2/+1) may not lie in the gap at all, given the error of the correction for the cell's size.", "These further numbers aren't settled. Another state at a charge of +2 isn't counted, since the whole cell rearranged. If it is counted, then by r²SCAN+rVV10's own states, at +2, +1, 0 and −2, (+2/+1) lies 0.66 eV above the valence-band top."], "on_the_method": {"known_error": "This sort of defect wasn't checked systematically, but donors' levels deeper than 0.1 eV were 0.4 eV from measured ones on average, and anion vacancies' 0.6 eV; formation energies were 0.5 eV off for Schottky and Frenkel pairs, nearly all in halides, and a like calculation of neutral oxygen vacancies was 0.8 eV off."}}, "run_times": {"this_property": ["Our DFT code, r²SCAN single point, 2 runs (8 atoms): 10 s (75 k-points) and 16 s (192 k-points) on 4 vCPUs (Intel Xeon).", "Our DFT code, r²SCAN single point with band energies, 3 runs (8 atoms): from 10 s (75 k-points, bands at 10 k-points) to 20 s (75 k-points, bands at 59 k-points) on 4 vCPUs (Intel Xeon), summing to 47 s.", "Our DFT code, HSE06 single point with band energies (8 atoms, 5×5×5 k-mesh, bands at 1 k-point): 72 s on 16 vCPUs (Intel Xeon).", "Our DFT code, r²SCAN DFPT Γ-point phonons, permittivity and Born charges with their ground state (8 atoms, 5×5×5 k-mesh, further k-points of its own for the field's response): 17 s on 16 vCPUs (AMD EPYC).", "pydefect, finite-size charge corrections, 16 runs: 2 s each on 4 vCPUs, summing to 32 s.", "Its runs, timed or not, include those on the perfect crystal, and any on an element, but not those behind its hull of competing phases."]}}